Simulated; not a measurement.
{"formula": "Ba2BiScS5", "space_group": "Cmc2_1", "property": "band gap under pressure", "method": {"name": "r²SCAN+rVV10, from cells of slightly less and more volume with the shape and atoms relaxed, at 0 K", "program": "dft", "known_error": "In our tests of r²SCAN on nine mostly stiff crystals without moments, the gap's dE/d ln V was on average 1.0 eV from the measured one and its dE/dP 7 meV per GPa, though a soft crystal's error per GPa can be many times that."}, "notes": ["The slopes leave out spin–orbit coupling, which can change them.", "The remaining notes are on the crystal's structure and ground state.", "Without spin–orbit coupling, the gap in r²SCAN+rVV10 of a compound of Pb, Bi or Po can be far wider than the real one, as it is in PbTe and Bi₂Te₃.", "With spin–orbit coupling a gap in r²SCAN+rVV10 is usually too narrow, so it needn't be nearer the real one than the gap without."], "caution": "Some of these results are doubtful; see the notes after them.", "structure": {"cell": {"a": 4.137, "b": 17.359, "c": 13.303}, "sites": [["Ba", "4a", 0, 0.1065, 0], ["Ba", "4a", 0, 0.1449, 0.3774], ["Bi", "4a", 0, 0.4658, 0.2258], ["Sc", "4a", 0, 0.2154, 0.6571], ["S", "4a", 0, 0.07, 0.6078], ["S", "4a", 0, 0.2786, 0.0336], ["S", "4a", 0, 0.318, 0.2901], ["S", "4a", 0, 0.36, 0.6848], ["S", "4a", 0, 0.4893, 0.9167]], "relaxed_in": "r²SCAN+rVV10", "starting_structure": "a calculated one from the Alexandria database"}, "values": {"gap_slope_with_pressure_meV_per_GPa": -107, "gap_slope_with_log_volume_eV": 4.59, "least_direct_gap_slope_with_log_volume_eV": 4.48, "hydrostatic_bulk_modulus_GPa": 42.7}, "ground_state": {"method": "r²SCAN+rVV10", "program": "dft", "energy_above_hull_meV_per_atom": 98, "band_gap_eV": 1.23, "band_gap_with_spin_orbit_eV": 1.06, "magnetic_order": "none"}, "notes_on_the_results": {"notes": ["With 2% less and more volume (steps of 0.02 in ln V), and the shape and atoms relaxed, the pressure changes by +0.92 and −0.79 GPa, which is a bulk modulus of 42.7 GPa. Each 1% of volume changes a by 0.29%, b by 0.23% and c by 0.48%.", "The r²SCAN+rVV10 gap changes by −92 meV when squeezed and by +91 meV when stretched, so dE/d ln V is 4.59 eV and dE/dP is −107.4 meV per GPa.", "The least direct gap changes by −90 meV when squeezed and by +89 meV when stretched, so its dE/d ln V is 4.48 eV and its dE/dP is −105.0 meV per GPa.", "Its elastic constants didn't settle whether the structure is mechanically stable, and these results are for it with its symmetry kept."]}, "run_times": {"this_property": ["r²SCAN+rVV10 relaxation in a fixed cell, 6 runs (18 atoms, 96 k-points): from 28 s (3 steps) to 47 s (6 steps) on 16 vCPUs, summing to 3.5 min.", "r²SCAN+rVV10 single point with band energies, 3 runs (18 atoms, bands at 55 k-points): from 15 s to 18 s (both of those: 24 k-points) on 16 vCPUs (AMD EPYC), summing to 50 s.", "Together these used 70 vCPU-minutes."]}}